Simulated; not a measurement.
{"material": "amorphous SiO₂/largely crystalline HfO₂ with an oxide layer of Nb, at 3.6×10¹⁴ cations/cm²", "family": "thinner and thicker dipole layers between amorphous silica and largely crystalline hafnia", "design": {"dopant": "Nb", "codopant": null, "share": 50, "cations": 4}, "added_cations_1e14_per_cm2": {"Nb": 3.63}, "method": "Learned potentials made this structure. NEP89 quenched the two films, and PET-MAD relaxed them, and then, with every mass set to 25 u, melted the middle of the stack at 5000 K, held it at 3200 K for 4.5 ps, cooled it to 1400 K in 9 ps and then to 100 K, and relaxed it. r²SCAN at 500 eV (PAW, Γ point, dipole correction) then relaxed it for up to 12 steps, towards 0.12 eV/Å. Atoms tagged 0 stayed where the potentials put them, and those tagged 2 moved as one body. The undoped stacks' and crystalline oxides' values were calculated beforehand in the DFT code, with the same PAW files. A threshold shift is the vacuum step of a blank, which is the same stack with a layer of HfO₂, less this stack's. The blank's layer has as many cations as this one. What HSE06 adds to the blank is taken from a blank with eight. No cell was tested for whether bonds still join the silica to the hafnia.", "check_against_measurements": "At this dose the method failed its check. With La, Al and Y, mean shifts from the blank were 0.165 V off, where predicting no shift gives 0.166, though the three came out in the measured order. From the stack with no layer, which wasn't the check's zero, they were 0.05 V off. The measured values were interpolated or scaled from other doses, and the other elements and quantities are unchecked at this one. No measured shift was compared for Nb.", "limits": "There is no silicon channel, gate metal or fixed charge, and the layer was put at the interface by hand. The potentials have no explicit long-range electrostatics. PET-MAD's energies favour large dipoles more than r²SCAN's do, so it probably exaggerates differences between layers. The slab's free faces can set its gap. The melt's height is fixed by an assumed volume for each oxide, which the added thickness mostly repeats.", "note": "This is one small glass. Its step scatters from glass to glass by 0.6 to 1.2 V, depending on the layer, so only the mean of many is a prediction. A state's shares are as the DFT code divides it among the atoms, and another division would give other shares.", "zero_of_the_shifts": "The blank only adds HfO₂ to HfO₂, which should shift nothing, yet its vacuum step lies 0.21 ± 0.05 V from that of the stack with no layer, for an unknown cause. So the zero of these shifts is unsure by about that much, and those from the blank were mostly more negative than the measured ones.", "threshold_shift_of_all_cells_V": {"mean": -0.245, "standard_error": 0.067, "cells": 128, "mean_from_the_stack_with_no_layer": -0.032}, "r2SCAN": {"vacuum_step_hafnia_less_silica_eV": 0.269, "slab_gap_eV": 2.429, "highest_filled_state_shares": {"O": 0.96, "Si": 0.0, "Hf": 0.04, "Nb": 0.0}, "lowest_empty_state_shares": {"O": 0.49, "Si": 0.48, "Hf": 0.0, "Nb": 0.03}, "threshold_shift_V": -1.255, "largest_force_left_eV_per_angstrom": 0.113, "dopants": {"Nb": {"effective_coordination_number": 4.54, "oxygen_bond_angstrom": 1.917, "share_of_its_oxygens_on_Si": 0.21, "share_of_its_oxygens_on_Hf": 0.68}}, "Si_O_Si_bridges": 44, "oxygens_on_one_Si": 7, "O_O_bonds": 0}, "structure_from_the_learned_potentials": {"cell_angstrom": [10.5, 10.5, 28.0], "elements": "O O Si O O O O O O Si Si O Si Si Si O O O Si O O O Si O O O Si Si O O Si O O O Si O Si O O Si O O O O O Si O Si O Si Si O O Si Si Si O O O O O Si O O O O Si Si O O O O Hf Hf O Hf O O Hf O Hf O O Hf Hf O Hf O Hf O O O O O O Hf O O O O O Hf O Hf O O Hf Hf O O Hf O O O O O O O O O Hf O O O O Hf O O Hf Hf Hf O O Hf O Hf Hf O O O O O Hf O O O O O Nb O O Nb Nb O O O O Nb", "tags": "10000100011111010100010000011110100100011101110110011100100100010010101011121212111122212122221111112211112121212221212212112212111122222222112211111111111111", "positions_angstrom": [[5.206, 4.184, 10.132], [2.27, 1.735, 8.389], [4.449, 5.534, 6.192], [8.019, 7.15, 5.199], [8.524, 3.012, 6.424], [1.011, 7.562, 10.565], [5.318, 6.712, 5.451], [0.569, 9.319, 8.639], [6.514, 10.289, 7.689], [2.68, 0.697, 9.639], [0.851, 8.38, 12.087], [5.895, 8.432, 9.734], [9.712, 0.141, 13.012], [0.834, 1.881, 11.467], [6.81, 8.898, 8.507], [6.782, 3.474, 18.488], [5.598, 1.404, 5.826], [8.337, 9.058, 9.124], [6.651, 0.181, 6.091], [6.735, 7.722, 7.397], [9.37, 0.597, 7.843], [3.704, 0.775, 10.913], [8.494, 4.187, 7.536], [1.124, 5.967, 8.315], [9.398, 8.479, 6.89], [2.342, 7.92, 7.168], [1.857, 1.486, 6.802], [8.998, 3.36, 10.108], [7.899, 2.138, 10.246], [1.836, 4.683, 13.49], [7.897, 5.734, 11.869], [7.057, 4.287, 8.237], [4.143, 4.136, 12.425], [2.818, 5.676, 6.098], [5.484, 4.293, 8.581], [10.258, 2.95, 11.009], [4.62, 2.615, 6.324], [8.17, 0.663, 5.654], [8.886, 5.684, 7.12], [6.457, 8.473, 11.277], [10.025, 9.328, 12.08], [6.534, 4.906, 12.203], [1.88, 10.378, 6.57], [9.984, 8.817, 18.061], [9.464, 10.257, 14.543], [1.414, 6.2, 9.891], [4.791, 5.529, 7.787], [2.563, 4.21, 12.186], [6.761, 10.136, 11.346], [1.972, 9.331, 7.803], [1.638, 6.504, 6.848], [8.575, 4.856, 10.628], [0.5, 1.137, 12.865], [5.526, 3.794, 11.673], [9.27, 1.555, 6.52], [6.573, 7.714, 5.777], [2.114, 9.361, 12.382], [0.367, 1.914, 6.243], [4.869, 4.063, 5.592], [6.024, 2.243, 11.932], [4.868, 2.918, 7.926], [9.285, 6.987, 6.238], [3.149, 9.836, 8.795], [6.79, 8.714, 18.985], [9.59, 3.572, 8.564], [6.321, 9.27, 5.305], [7.234, 1.209, 11.483], [9.541, 9.507, 8.146], [2.182, 2.703, 11.766], [3.066, 2.214, 6.004], [2.133, 5.117, 10.77], [0.346, 6.641, 5.846], [3.119, 8.205, 16.63], [1.301, 4.174, 18.41], [10.19, 0.522, 19.177], [3.172, 0.777, 21.264], [4.446, 8.227, 18.228], [8.422, 9.868, 20.785], [3.306, 1.538, 16.466], [6.67, 7.463, 22.798], [1.386, 6.222, 14.714], [8.717, 5.59, 13.226], [5.049, 0.713, 17.088], [5.039, 10.053, 18.763], [10.171, 6.024, 21.275], [3.168, 4.65, 22.748], [8.425, 3.36, 22.371], [6.387, 6.412, 14.812], [4.923, 8.611, 22.369], [1.494, 5.456, 16.908], [1.423, 7.14, 20.982], [4.92, 1.895, 20.978], [4.922, 7.142, 20.98], [3.17, 9.9, 22.732], [6.695, 0.724, 19.173], [8.39, 10.008, 18.564], [4.509, 9.844, 13.548], [2.001, 2.552, 17.501], [6.959, 8.916, 14.053], [7.699, 8.836, 16.691], [10.17, 7.462, 22.798], [3.172, 6.023, 21.275], [1.207, 0.735, 10.4], [6.67, 2.169, 16.859], [0.789, 7.184, 13.098], [10.016, 6.052, 15.492], [6.671, 6.027, 21.272], [8.414, 4.682, 18.665], [10.176, 2.21, 22.791], [3.152, 0.356, 19.19], [8.422, 8.614, 22.37], [7.607, 3.673, 15.841], [8.427, 4.619, 20.792], [1.426, 1.894, 20.973], [1.417, 9.866, 20.784], [9.896, 3.516, 18.26], [6.674, 9.906, 22.741], [1.832, 7.97, 18.278], [4.927, 9.867, 20.786], [10.176, 4.652, 22.749], [1.318, 9.894, 18.66], [3.172, 2.207, 22.798], [6.506, 5.913, 19.135], [3.442, 7.117, 14.706], [4.917, 4.616, 20.792], [4.921, 3.359, 22.373], [8.175, 0.815, 17.021], [6.672, 4.653, 22.743], [0.056, 7.035, 17.356], [6.365, 7.422, 17.548], [8.132, 5.416, 15.16], [3.228, 4.942, 19.022], [8.42, 7.143, 20.981], [10.174, 0.775, 21.265], [6.672, 2.213, 22.794], [1.422, 8.61, 22.369], [6.672, 0.777, 21.266], [3.174, 7.46, 22.801], [10.171, 9.904, 22.74], [8.423, 1.894, 20.978], [10.217, 5.932, 19.083], [1.242, 7.897, 15.846], [1.424, 3.359, 22.371], [1.422, 4.615, 20.79], [5.13, 8.57, 15.943], [4.982, 5.894, 17.116], [5.311, 7.86, 12.248], [8.186, 6.181, 17.201], [3.271, 0.325, 12.856], [2.483, 10.148, 16.813], [4.671, 3.183, 17.083], [7.682, 10.123, 15.266], [5.264, 7.764, 14.21], [6.62, 1.103, 15.026], [8.468, 1.056, 12.519], [3.046, 1.398, 14.414], [7.64, 7.298, 11.399], [4.972, 4.605, 18.404]]}, "structure_after_r2SCAN": {"cell_angstrom": [10.5, 10.5, 28.0], "elements": "O O Si O O O O O O Si Si O Si Si Si O O O Si O O O Si O O O Si Si O O Si O O O Si O Si O O Si O O O O O Si O Si O Si Si O O Si Si Si O O O O O Si O O O O Si Si O O O O Hf Hf O Hf O O Hf O Hf O O Hf Hf O Hf O Hf O O O O O O Hf O O O O O Hf O Hf O O Hf Hf O O Hf O O O O O O O O O Hf O O O O Hf O O Hf Hf Hf O O Hf O Hf Hf O O O O O Hf O O O O O Nb O O Nb Nb O O O O Nb", "tags": "10000100011111010100010000011110100100011101110110011100100100010010101011121212111122212122221111112211112121212221212212112212111122222222112211111111111111", "positions_angstrom": [[5.205, 4.202, 10.126], [2.27, 1.735, 8.389], [4.449, 5.534, 6.192], [8.019, 7.15, 5.199], [8.524, 3.012, 6.424], [1.117, 7.647, 10.506], [5.318, 6.712, 5.451], [0.569, 9.319, 8.639], [6.514, 10.289, 7.689], [2.699, 0.714, 9.632], [0.935, 8.468, 12.036], [5.884, 8.451, 9.717], [9.772, 0.19, 12.963], [0.861, 1.962, 11.429], [6.81, 8.898, 8.507], [6.802, 3.775, 18.587], [5.598, 1.404, 5.826], [8.338, 9.05, 9.113], [6.651, 0.181, 6.091], [6.735, 7.722, 7.397], [9.37, 0.597, 7.843], [3.746, 0.877, 10.854], [8.494, 4.187, 7.536], [1.124, 5.967, 8.315], [9.398, 8.479, 6.89], [2.342, 7.92, 7.168], [1.857, 1.486, 6.802], [9.015, 3.428, 10.114], [7.935, 2.197, 10.234], [1.879, 4.76, 13.488], [7.913, 5.811, 11.841], [7.057, 4.287, 8.237], [4.173, 4.17, 12.43], [2.818, 5.676, 6.098], [5.484, 4.293, 8.581], [10.283, 3.04, 11.008], [4.62, 2.615, 6.324], [8.17, 0.663, 5.654], [8.886, 5.684, 7.12], [6.48, 8.563, 11.244], [10.078, 9.387, 12.023], [6.538, 5.002, 12.159], [1.88, 10.378, 6.57], [10.067, 9.184, 17.8], [9.552, 10.374, 14.504], [1.449, 6.245, 9.89], [4.791, 5.529, 7.787], [2.595, 4.27, 12.19], [6.791, 10.222, 11.224], [1.972, 9.331, 7.803], [1.638, 6.504, 6.848], [8.585, 4.931, 10.591], [0.533, 1.219, 12.821], [5.55, 3.853, 11.672], [9.27, 1.555, 6.52], [6.573, 7.714, 5.777], [2.155, 9.491, 12.328], [0.367, 1.914, 6.243], [4.869, 4.063, 5.592], [6.069, 2.312, 11.924], [4.868, 2.918, 7.926], [9.285, 6.987, 6.238], [3.149, 9.836, 8.795], [6.854, 9.056, 18.829], [9.59, 3.572, 8.564], [6.321, 9.27, 5.305], [7.262, 1.272, 11.454], [9.541, 9.507, 8.146], [2.213, 2.77, 11.735], [3.066, 2.214, 6.004], [2.174, 5.169, 10.768], [0.346, 6.641, 5.846], [3.158, 8.473, 16.502], [1.398, 4.537, 18.311], [10.276, 0.861, 18.966], [3.267, 1.145, 21.047], [4.49, 8.504, 18.104], [8.517, 10.237, 20.568], [3.385, 1.844, 16.389], [6.766, 7.832, 22.581], [1.565, 6.384, 14.673], [8.752, 5.64, 13.175], [5.153, 0.974, 16.887], [5.105, 10.321, 18.564], [10.267, 6.392, 21.058], [3.263, 5.018, 22.532], [8.52, 3.728, 22.154], [6.588, 6.77, 14.773], [5.018, 8.98, 22.152], [1.634, 5.793, 16.756], [1.518, 7.509, 20.766], [5.016, 2.263, 20.761], [5.018, 7.511, 20.763], [3.265, 10.269, 22.515], [6.769, 1.11, 18.883], [8.498, 10.317, 18.374], [4.504, 10.038, 13.506], [2.101, 2.92, 17.37], [6.926, 9.34, 13.947], [7.687, 9.247, 16.536], [10.266, 7.831, 22.581], [3.267, 6.392, 21.058], [1.221, 0.795, 10.379], [6.745, 2.4, 17.034], [0.892, 7.236, 12.992], [10.138, 6.279, 15.361], [6.766, 6.395, 21.055], [8.489, 4.952, 18.385], [10.271, 2.578, 22.574], [3.249, 0.731, 18.944], [8.517, 8.982, 22.153], [7.874, 4.123, 16.28], [8.522, 4.987, 20.575], [1.521, 2.262, 20.756], [1.513, 10.234, 20.568], [10.032, 3.811, 18.224], [6.769, 10.274, 22.524], [1.874, 8.312, 18.109], [5.022, 10.235, 20.569], [10.272, 5.021, 22.532], [1.391, 10.245, 18.462], [3.267, 2.575, 22.581], [6.63, 6.255, 18.924], [3.566, 7.292, 14.623], [5.013, 4.985, 20.575], [5.016, 3.728, 22.156], [8.353, 1.147, 16.864], [6.768, 5.021, 22.526], [0.101, 7.374, 17.168], [6.459, 7.739, 17.392], [8.278, 5.685, 15.152], [3.321, 5.35, 18.866], [8.516, 7.511, 20.764], [10.269, 1.143, 21.048], [6.767, 2.581, 22.577], [1.517, 8.978, 22.152], [6.767, 1.146, 21.049], [3.27, 7.829, 22.584], [10.266, 10.272, 22.523], [8.518, 2.262, 20.761], [10.32, 6.256, 18.86], [1.332, 8.167, 15.632], [1.52, 3.727, 22.154], [1.517, 4.983, 20.573], [5.159, 8.876, 15.849], [5.112, 6.177, 16.953], [5.324, 8.023, 12.213], [8.356, 6.663, 17.058], [3.263, 0.509, 12.819], [2.564, 10.438, 16.629], [4.79, 3.446, 17.038], [7.728, 10.553, 15.141], [5.361, 8.037, 14.171], [6.8, 1.636, 14.979], [8.485, 1.077, 12.499], [3.092, 1.645, 14.32], [7.653, 7.375, 11.378], [5.073, 4.938, 18.3]]}, "run_times": ["melt and quench of 2 cells with the learned potential PET-MAD, 64 runs (158 atoms): 1,985 to 5,702 s each on 4 vCPUs (AMD EPYC, Intel Xeon).", "r²SCAN relaxation, 128 runs (158 atoms): 85 to 743 s each on 16 vCPUs (AMD EPYC, Intel Xeon).", "HSE06 single point, 4 runs (158 atoms): 402 to 542 s each on 16 vCPUs (AMD EPYC)."]}